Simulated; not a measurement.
{"kind": "the pinning of a ferroelectric domain wall by a point defect", "material": "HfO₂", "phase": "the polar orthorhombic phase (Pca2₁), with its long axis a, its polar and spacer layers of oxygen stacked along b, and its polar axis c. Its non-polar parent is taken as the cubic fluorite", "condition": "on its own relaxed lattice", "wall": "180° wall on (010), with the tetragonal pattern reversed and the polar layers in register, which is locally Pbca", "domains": "B is A under the operation (a,b,−c) about a cation's site of the cubic fluorite. The tetragonal pattern is the oxygen columns' alternating shift along a.", "route": "As the wall moves, the threefold oxygens pass through the cations' plane, into the next tetrahedron along c. A layer that is half switched shears towards the monoclinic phase, and isn't counted as a form of this wall.", "defect": "a vacancy of O, with a charge of +2", "site": "at (0.25, 0.75, 0.25) of the non-polar parent's cell. The oxygen's site has 3 cation neighbours in A and 3 in B", "method": "Plane-wave PAW DFT at 0 K, with no applied field and no zero-point energy, in our DFT code, whose builds are named with the runs below. The main method is r²SCAN+rVV10, on whose forces the structures were relaxed. The periodic cell has 168 sites and two walls, and is 35 Å long. Its vectors are held at the clean cell's, midway through a step. The defect repeats every 7.3 Å along the wall, one to 53 Å², and every energy is for that area. A uniform background balances its charge, with no correction. Its images make a charged sheet, whose field can attract a wall that is more polarisable than a domain. One wall was put at 4 places, 5.0 Å apart. At each, the defect began on its own site, wherever the switching had carried that, and its diffusion wasn't searched. Deep in a domain the defect lies 12.5 Å or more from either wall. Each time DFT relaxed it, the learned potential PET-MAD then relaxed 11 shaken copies, and DFT tried the lowest other forms that it found, and those from the wall's other places, if any. PET-MAD also relaxed up to 23 starts each time with one nearby oxygen moved by about 1 Å. DFT tried up to three low forms from those, and any like forms from the other places, short of a hop, which lowered none of the structures. Switching carries the defect along, and a wall that leaves it behind wasn't calculated. A wall's stated distance leaves out any slide or lean of under a fifth of a step. At its lowest place, the host's moves and any empty site count from a clean cell whose wall lies only about there, which can shift them by 0.1 Å or more. A climbing elastic band joins each place to the next. It began on the clean wall's path, and on another too where PET-MAD found a lower one from other orders of the moving rows. The values in r²SCAN, PBEsol, LDA and HSE06 are single points on the main method's structures, stretched to each one's own lattice, which tend to agree better than separate relaxations would. Our DFT code's energies are on a shifted 2×2×1 k-mesh, at a cutoff of 540 eV (510 in HSE06). Its search for lower electronic states was on for each of those points, which were closed shells, without spin.", "numerical_checks": "For 55 cases in AlN, GaN and ZnO, a cell of 1.5 or 2 times the area, with longer columns, changed 54 bindings by 0.012 eV on average (7% of their mean size, and 0.15 eV at most, though some under 0.04 eV rose by half or more), and one by 0.22 eV, or 46% (GaN's N vacancy with a charge of +3, which took another form in the wider cell). But the barrier through the defect, less the clean wall's, fell in 46 of the 47 that have one, on average by about 100% of its mean size, and in nine enough to change its sign. For three defects in PbTiO₃, at 2.25 times the area, those two changes were 27% and 87%. For six at HfO₂'s Pbca wall, at twice the area, they were 7% and 104%, and for a charged vacancy the second changed sign. At another of HfO₂'s (010) walls three bindings fell by 8 to 38%, most for a charged vacancy that had held the wall partway through a step. So barriers, and such bindings, hold only for the cell that is named. Other walls of fluorites, and the niobates, hadn't been compared so. In 16 cases VASP's bindings on the same structures differed by 4% on average. Three times as many shaken copies changed none of 15 defects in AlN, HfO₂ and PbTiO₃ by over 1 meV, but shakes can miss a lower form altogether. Only fluorites can have had such starts, and the method says if they did. ", "series": ["The 180° wall on (010), with the tetragonal pattern reversed and the polar layers in register, which is locally Pbca, moving so that the threefold oxygens pass through the cations' plane, into the next tetrahedron along c, in HfO₂, on its own relaxed lattice, with a defect at (0.25, 0.75, 0.25) of the non-polar parent's cell, in a supercell of 168 sites, changing the defect", "The 180° wall on (010), with the tetragonal pattern reversed and the polar layers in register, which is locally Pbca, moving so that the threefold oxygens pass through the cations' plane, into the next tetrahedron along c, in HfO₂, with a vacancy of O, with a charge of +2, at (0.25, 0.75, 0.25) of the non-polar parent's cell, changing the biaxial strain", "The 180° wall on (010), with the tetragonal pattern reversed and the polar layers in register, which is locally Pbca, moving so that the threefold oxygens pass through the cations' plane, into the next tetrahedron along c, in HfO₂, with a vacancy of O, with a charge of +2, at (0.25, 0.75, 0.25) of the non-polar parent's cell, changing the cell's width", "The 180° wall on (010), with the tetragonal pattern reversed and the polar layers in register, which is locally Pbca, moving so that the threefold oxygens pass through the cations' plane, into the next tetrahedron along c, with a vacancy of O, with a charge of +2, at (0.25, 0.75, 0.25) of the non-polar parent's cell, in a supercell of 168 sites, changing the crystal"], "lab_check": "No measured wall energy, barrier or binding energy was found for HfO₂ or ZrO₂, so these values are unchecked. Of the first twelve 180° walls calculated in Hf₀.₅Zr₀.₅O₂, the main method's lowest is the one that is locally Pbca, which is the one that has been imaged (PMC8814215). That is a weak test, since earlier calculations agree. A preprint's line scans find more La at two of HfO₂'s walls than in the domains (arXiv:2603.15041), and our mark, set beforehand, was that La paired with a vacancy binds by over 0.05 eV at more than half of the walls. It does so at four of the six that were calculated, one of them by only 0.07 eV, and the other two give no binding, since the vacancy hops. That too is weak, as it tests only a sign, and our rule for telling a hop was settled after those runs.", "frame": "The wall lies in the xy plane, with the domain A above it and B below, and a step moves it upwards, so that B grows. From the non-polar parent, A's cations are shifted against its anions towards +x, and B's towards −x, and at a 90° wall both towards +z as well. A row is a line of atoms along x.", "meanings": "The binding energy is how far the lowest of the wall's places lies below the defect deep in the domain that it prefers. It's about zero or negative for a defect that repels the wall. It's counted from the named site, and another may be far lower even in a domain. The highest climb is the largest rise from any place to a later one as the wall passes, where steps beyond those calculated are taken to have the clean barrier.", "binding_energy_eV": {"r²SCAN+rVV10": -0.002, "r²SCAN": -0.003, "PBEsol": -0.002, "LDA": -0.003, "HSE06": -0.005}, "energy_deep_in_B_less_that_deep_in_A_eV": {"r²SCAN+rVV10": 0.0, "r²SCAN": -0.001, "PBEsol": 0.0, "LDA": 0.001, "HSE06": -0.003}, "clean_wall's_barrier_eV": {"r²SCAN+rVV10": 0.826, "r²SCAN": 0.856, "PBEsol": 0.806, "LDA": 0.84, "HSE06": 0.93}, "barrier_of_the_step_through_the_defect_upwards_and_downwards_eV": {"r²SCAN+rVV10": [1.078, 0.992], "r²SCAN": [1.109, 1.028], "PBEsol": [1.041, 0.953], "LDA": [1.07, 0.972], "HSE06": [1.187, 1.111]}, "highest_climb_to_pass_the_defect_upwards_and_downwards_eV": {"r²SCAN+rVV10": [1.132, 1.132], "r²SCAN": [1.176, 1.177], "PBEsol": [1.086, 1.086], "LDA": [1.109, 1.107], "HSE06": [1.252, 1.255]}, "agreement": "Every method puts the defect's binding energy to the wall within 0.02 of zero. The methods agree on the sign of the barrier of the step through the defect, as the mean of its two directions, less the clean wall's, and span 17% of the largest value. The methods agree on the sign of the highest climb to pass the defect, in the harder direction, less the clean wall's barrier, and span 17% of the largest value.", "as_the_wall_passes": {"states": ["defect deep in A", "wall 7.5 Å below the defect", "top of band 1", "wall 2.5 Å below the defect", "top of band 2", "wall 2.5 Å above the defect", "top of band 3", "wall 7.5 Å above the defect", "defect deep in B"], "energies_eV": {"r²SCAN+rVV10": [0.0, 0.002, 0.959, 0.047, 1.125, 0.133, 1.132, 0.029, 0.0], "r²SCAN": [0.0, 0.002, 0.995, 0.044, 1.153, 0.125, 1.176, 0.031, -0.001], "PBEsol": [0.0, 0.002, 0.927, 0.037, 1.079, 0.125, 1.086, 0.027, 0.0], "LDA": [0.0, 0.003, 0.954, 0.038, 1.109, 0.137, 1.101, 0.025, 0.001], "HSE06": [0.0, 0.002, 1.066, 0.049, 1.235, 0.124, 1.252, 0.033, -0.003]}}, "in_r²SCAN+rVV10": {"clean_wall_energy_mJ_per_m2": -39, "single_domain": {"lattice_Å": {"a": 5.231, "b": 5.018, "c": 5.043}, "change_of_polarisation_as_the_wall_passes_by_Berry_phases_µC_per_cm2": 136.1}, "deep_in_A": {"a vacancy of O": {"distances_of_the_nearest_counter_ions_from_the_empty_site_Å": [2.29, 2.29, 2.37, 3.22]}, "furthest_move_of_a_host_atom": "O, by 0.36 Å"}, "deep_in_B": {"a vacancy of O": {"distances_of_the_nearest_counter_ions_from_the_empty_site_Å": [2.29, 2.29, 2.37, 3.21]}, "furthest_move_of_a_host_atom": "O, by 0.36 Å"}, "at_the_lowest_of_the_wall's_places": {"a vacancy of O": {"distances_of_the_nearest_counter_ions_from_the_empty_site_Å": [2.29, 2.3, 2.37, 3.23]}, "furthest_move_of_a_host_atom": "O, by 0.36 Å"}}, "from_the_last_filled_level_to_the_first_empty_one_on_the_k-mesh_deep_in_A_deep_in_B_and_at_the_lowest_place_eV": {"about": "The charged sheet bends the bands across this cell, which can narrow these by 1 eV or more, and in a squat cell its images can widen them. So they're neither the crystal's gap nor a lone defect's level.", "r²SCAN+rVV10": [3.26, 3.27, 3.26], "HSE06": [4.26, 4.26, 4.26], "with_the_walls_and_no_defect": {"r²SCAN+rVV10": 5.1, "HSE06": 6.25}}, "structure_in_r²SCAN+rVV10": {"about": "The atoms within 3.9 Å of the defect at the lowest of the wall's places, in Å from it.", "atoms": ["O 0.554 -0.766 1.989", "Hf -0.805 0.959 -1.912", "Hf 1.960 0.544 1.070", "Hf -0.789 -1.975 1.036", "O 0.114 2.345 -0.616", "O -2.295 -1.123 -0.115", "O 0.503 -0.613 -2.519", "O 0.083 -2.576 -0.661", "O 0.531 1.797 1.944", "O 2.548 -1.153 -0.045", "O -2.464 1.444 -0.704", "O 2.657 1.469 -0.600", "O -1.962 -0.585 2.330", "Hf 1.819 -2.047 -1.718", "Hf -3.211 0.490 0.975", "O -2.025 -0.496 -2.724", "O -2.005 2.080 1.931", "Hf -0.750 0.824 3.340", "Hf -0.700 3.409 0.974", "O 0.558 1.991 -3.112"]}, "run_times": ["r²SCAN+rVV10 relaxation of the unit cell in our DFT code, with starts or steps proposed by the learned potential PET-MAD, and its Berry phases (12 atoms): 73 s on 8 vCPUs (AMD EPYC).", "r²SCAN+rVV10 relaxations and elastic bands of a clean wall in our DFT code, with starts or steps proposed by the learned potential PET-MAD (84 atoms): 2,595 s on 8 vCPUs (AMD EPYC).", "r²SCAN+rVV10 single points in our DFT code, with a search for lower electronic states, 3 runs (84 to 168 atoms): 558 to 2,396 s each on 8 vCPUs (AMD EPYC).", "r²SCAN+rVV10 relaxations and elastic bands of the clean wall in the defect's cell, in our DFT code, with starts or steps proposed by the learned potential PET-MAD (168 atoms): 2,444 s on 16 vCPUs (AMD EPYC).", "r²SCAN+rVV10 relaxations of the defect with the wall at one place, in our DFT code, with starts or steps proposed by the learned potential PET-MAD, 6 runs (167 atoms): 444 to 522 s each on 8 vCPUs (AMD EPYC).", "r²SCAN+rVV10 relaxations in our DFT code, where the defect's forms at the wall's places differed, from each other's: 6 s on 8 vCPUs (AMD EPYC).", "a search by the learned potential PET-MAD for forms of the defect with one anion moved far, and r²SCAN+rVV10 relaxations in our DFT code of any low ones, 6 runs: 193 to 498 s each on 16 vCPUs (AMD EPYC, Intel Xeon).", "r²SCAN+rVV10 elastic bands of one step of the wall, in our DFT code, with starts or steps proposed by the learned potential PET-MAD, 3 runs (167 atoms): 1,542 to 3,455 s each on 8 vCPUs (AMD EPYC).", "r²SCAN relaxation of the unit cell in our DFT code, with starts or steps proposed by the learned potential PET-MAD, and its Berry phases (12 atoms): 61 s on 8 vCPUs (AMD EPYC).", "r²SCAN single points in our DFT code, with a search for lower electronic states, 2 runs (167 to 168 atoms): 1,211 to 2,065 s each on 8 vCPUs (AMD EPYC).", "PBEsol relaxation of the unit cell in our DFT code, with starts or steps proposed by the learned potential PET-MAD, and its Berry phases (12 atoms): 63 s on 8 vCPUs (AMD EPYC).", "PBEsol single points in our DFT code, with a search for lower electronic states, 2 runs (167 to 168 atoms): 417 to 497 s each on 8 vCPUs (AMD EPYC).", "LDA relaxation of the unit cell in our DFT code, with starts or steps proposed by the learned potential PET-MAD, and its Berry phases (12 atoms): 55 s on 8 vCPUs (AMD EPYC).", "LDA single points in our DFT code, with a search for lower electronic states, 2 runs (167 to 168 atoms): 275 to 501 s each on 8 vCPUs (AMD EPYC).", "HSE06 relaxation of the unit cell in our DFT code, with starts or steps proposed by the learned potential PET-MAD (12 atoms): 63 s on 8 vCPUs (AMD EPYC).", "HSE06 single points in our DFT code, with a search for lower electronic states, 2 runs (167 to 168 atoms): 107 to 191 s each on one H200."]}